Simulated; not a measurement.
{"formula": "Sc3Fe2Ge3", "space_group": "Cmcm", "property": "electric field gradients and quadrupole couplings", "method": {"name": "r²SCAN", "program": "dft", "known_error": "In our tests on 74 crystals, none a known magnet or with a U, 83 quadrupole couplings lay typically 10% from the measured ones, but small ones can be far off, and in four salts with nearly degenerate d orbitals Fe's Mössbauer splittings were mostly 1.6 to 3 times too large."}, "notes": ["The gradients are for atoms at rest. Vzz is the tensor's principal value of largest size. A coupling is the size of eQVzz/h, for the isotope's tabulated quadrupole moment Q (Stone, IAEA, INDC(NDS)-0833, 2021). A site's number counts its element's sites in the structure's order.", "The gradients are those of the magnetic state, whose order, uneven filling of the orbitals or slight distortion can give a site a gradient or an asymmetry that the structure's symmetry forbids. Where it makes a site's atoms differ, the largest is given. An NQR line leaves out the hyperfine field of that order, which would split it.", "The remaining notes are on the crystal's structure and ground state.", "r²SCAN puts the magnetic metals Cr, Fe and Co too low in energy beside many of their compounds, so one that has been made can seem unstable, most of all where that element is among its competing phases.", "r²SCAN can give a metal moments that are too large, or that the real one lacks, and can choose the wrong order."], "caution": "Some of these results are doubtful; see the notes after them.", "values": {"sites": {"Sc1": {"Vzz_1e21_V_per_m2": -2.67, "asymmetry": 0.22, "Vzz_axis": "along c (towards a neighbouring Ge)", "isotope": "45Sc", "quadrupole_coupling_size_MHz": 14.2, "highest_NQR_line_MHz": 3.03}, "Sc2": {"Vzz_1e21_V_per_m2": -0.41, "asymmetry": 0.78, "Vzz_axis": "at 81° to its shortest bond (to Ge)", "isotope": "45Sc", "quadrupole_coupling_size_MHz": 2.17, "highest_NQR_line_MHz": 0.434}, "Fe": {"Vzz_1e21_V_per_m2": 2.97, "asymmetry": 0.29}, "Ge1": {"Vzz_1e21_V_per_m2": 3.03, "asymmetry": 0.87, "isotope": "73Ge", "quadrupole_coupling_size_MHz": 14.3, "highest_NQR_line_MHz": 2.24}, "Ge2": {"Vzz_1e21_V_per_m2": 9.25, "asymmetry": 0.27, "isotope": "73Ge", "quadrupole_coupling_size_MHz": 43.8, "highest_NQR_line_MHz": 7.26}}}, "structure": {"cell": {"a": 4.01, "b": 10.223, "c": 13.331}, "sites": [["Sc", "4c", 0, 0.1424, 0.25], ["Sc", "8f", 0, 0.4195, 0.1136], ["Fe", "8f", 0, 0.2797, 0.5856], ["Ge", "4c", 0, 0.8408, 0.25], ["Ge", "8f", 0, 0.112, 0.0432]], "relaxed_in": "r²SCAN", "starting_structure": "a calculated one from the Open Quantum Materials Database"}, "ground_state": {"method": "r²SCAN", "program": "dft", "energy_above_hull_meV_per_atom": 53, "magnetic_order": "antiferromagnetic"}, "notes_on_the_results": {"notes": ["At Fe, Ge1 and Ge2, a coarser mesh of k-points may change the gradient by up to a quarter, or by 0.04 × 10²¹ V/m² where it is small.", "Where the asymmetry is near 1, Vzz's sign and axis say little."]}, "run_times": {"this_property": ["r²SCAN single point with electric field gradients, 2 runs (16 atoms, spin-polarised): 2.2 min (320 k-points) and 4.7 min (768 k-points) on 16 vCPUs (AMD EPYC)."]}}